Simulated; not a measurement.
{"formula": "AgSn5", "space_group": "Cmmm", "property": "relaxed structure and formation energy", "method": {"name": "r²SCAN", "program": "dft", "known_error": "On alloys and other crystals with few anions or none in our tests, it missed measured formation enthalpies by 0.05 eV per atom and volumes by 1.5% on average. Its competing phases and elements may have used any of our builds. Put on one zero, their energies agreed within 0.13 meV per atom in nine of ten, but about one magnetic run in fifty ended in another state."}, "notes": ["A learned potential took the relaxation's first steps, and DFT finished it. No distortion of lower symmetry was looked for, except any that an order of spins or orbitals brings, so the crystal may be unstable against one.", "The values with spin–orbit coupling rest on a further run, with no atom moved. All the others leave it out.", "The hull is built from a list of measured and predicted phases of these elements, in the same method. Most of those were relaxed by a learned potential and then loosely by DFT, which in a few left the potential's cell as it was.", "In our tests the cohesive energies of 22 transition metals missed by 0.4 eV per atom on average, and a compound carries its elements' errors in proportion.", "The states at the Fermi level are averaged over about 0.1 eV.", "A label such as Sn1 counts that element's sites, in the structure's order.", "The formation energy is relative to fcc Ag and grey Sn.", "Our list of phases has no other structure of this formula, so none was compared.", "r²SCAN puts grey tin, the reference for Sn, about 0.1 eV per atom too far below white tin, the metal (against the real difference in Mehl et al., arXiv:2010.07168). So a metal's formation energy can be about 0.1 eV too high for each Sn atom, as our fit to measured intermetallics also finds, with a wide scatter. That changes its energy above the hull only where elemental Sn is a competing phase."], "structure": {"cell": {"a": 3.202, "b": 17.732, "c": 5.546}, "sites": [["Ag", "2a", 0, 0, 0], ["Sn", "2c", 0.5, 0, 0.5], ["Sn", "4i", 0, 0.3597, 0], ["Sn", "4j", 0, 0.1707, 0.5]], "relaxed_in": "r²SCAN", "before_relaxation": {"source": "a calculated one from the Alexandria database", "space_group": "Cmmm", "cell": {"a": 3.351, "b": 17.23, "c": 5.435}, "sites": [["Ag", "2a", 0, 0, 0], ["Sn", "2c", 0.5, 0, 0.5], ["Sn", "4i", 0, 0.3541, 0], ["Sn", "4j", 0, 0.1693, 0.5]]}}, "values": {"formation_energy_eV_per_atom": 0.234, "energy_above_hull_meV_per_atom": 234, "cohesive_energy_eV_per_atom": 2.96, "band_gap_eV": 0.0, "states_at_fermi_level_per_eV_per_atom": 0.44, "unenhanced_sommerfeld_coefficient_mJ_per_K2_per_mol_of_atoms": 1.03, "density_g_per_cm3": 7.4, "volume_Å3_per_atom": 26.24, "magnetic_order": "none", "formation_energy_with_spin_orbit_eV_per_atom": 0.237, "band_gap_with_spin_orbit_eV": 0.0, "states_at_fermi_level_with_spin_orbit_per_eV_per_atom": 0.44, "dimensions_of_bonding": 3, "is_polar": false, "nearest_neighbours_Å": {"Ag–Sn": 2.96, "Sn–Sn": 3.2}, "neighbours": {"Ag": "8 Sn (4 at 2.96 and 4 at 3.20 Å) and 2 Ag at 3.20 Å", "Sn1": "6 Sn (2 at 3.20 and 4 at 3.42 Å) and 4 Ag at 3.20 Å", "Sn2": "2 Ag at 2.96 Å and 6 Sn (2 at 3.20 and 4 at 3.25 Å)", "Sn3": "10 Sn at 3.20 to 3.42 Å"}, "lowest_mixture_of_other_formulas": [{"formula": "Sn", "share_of_atoms": 0.833}, {"formula": "Ag", "share_of_atoms": 0.167}], "energy_above_that_mixture_meV_per_atom": 234}, "notes_on_the_results": {"notes": ["No moments survive from a start with parallel spins."]}, "run_times": {"relaxation_and_ground_state": ["The learned potential PET-MAD, first guess at the structure, which DFT may not use (6 atoms): 9 s on 4 vCPUs (AMD EPYC).", "r²SCAN single point, 3 runs (6 atoms): from 8 s (240 k-points, light settings) to 16 s (240 k-points, spin-polarised, light settings) on 4 vCPUs (Intel Xeon), summing to 35 s.", "r²SCAN relaxation, 2 runs (6 atoms): 12 s (288 k-points, 8 steps) and 32 s (756 k-points, 7 steps) on 16 vCPUs (Intel Xeon).", "r²SCAN single point with band energies (6 atoms, 288 k-points, bands at 239 k-points): 7 s on 16 vCPUs (Intel Xeon).", "r²SCAN single point with density of states (6 atoms, 120 k-points, 960-point k-mesh for the density of states): 40 s on 4 vCPUs (Intel Xeon).", "r²SCAN+SOC single point with density of states (6 atoms, 120 k-points, 960-point k-mesh for the density of states): 41 s on 16 vCPUs (Intel Xeon).", "Together these used 30 vCPU-minutes."]}}